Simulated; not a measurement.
{"material": "amorphous SiO₂/largely crystalline HfO₂ with an oxide layer of 50% Dy and 50% Nb", "family": "dipole layers between amorphous silica and largely crystalline hafnia", "design": {"dopant": "Dy", "codopant": "Nb", "share": 50}, "added_cations_1e14_per_cm2": {"Dy": 3.63, "Nb": 3.63}, "method": "Learned potentials made this structure. NEP89 quenched the two films, and PET-MAD relaxed them, and then, with every mass set to 25 u, melted the middle of the stack at 5000 K, held it at 3200 K for 4.5 ps, cooled it to 1400 K in 9 ps and then to 100 K, and relaxed it. r²SCAN in our DFT code at 500 eV (PAW, Γ point, dipole correction) then relaxed it for up to 12 steps, towards 0.12 eV/Å. Atoms tagged 0 stayed where the potentials put them, and those tagged 2 moved as one body. The undoped stacks' and crystalline oxides' values were calculated beforehand in our DFT code, with the same PAW files. A threshold shift is the vacuum step of a blank, which is the same stack with a layer of HfO₂, less this stack's. The learned potential is poor for open 4f shells, so it melted Y in place of Dy, and only the DFT relaxation tells the two apart. There Dy is trivalent, with its 4f electrons held in the core, so their levels are left out of the gap.", "check_against_measurements": "This method missed its check: for six elements, differences between mean shifts were 0.32 V off, where 0.25 was allowed and predicting no change gives 0.44. That supports a large change's direction, and not its size. The other quantities are unchecked. Measured with Dy alone, in other stacks: about −0.25 V from a 1 nm cap, of which an unknown share reached the interface (Van Elshocht et al., Journal of Vacuum Science and Technology B 27, 209, 2009). No measured shift was compared for Nb.", "limits": "There is no silicon channel, gate metal or fixed charge, and the layer was put at the interface by hand. The potentials have no explicit long-range electrostatics. PET-MAD's energies favour large dipoles more than r²SCAN's do, so it probably exaggerates differences between layers. The slab's free faces can set its gap. The melt's height is fixed by an assumed volume for each oxide, which the added thickness mostly repeats.", "note": "This is one small glass. Its step scatters from glass to glass by 0.6 to 1.2 V, depending on the layer, so only the mean of many is a prediction. A state's shares are as our DFT code divides it among the atoms, and another division would give other shares.", "caution": "Some of these results are doubtful; see the notes after them.", "zero_of_the_shifts": "The blank only adds HfO₂ to HfO₂, which should shift nothing, yet its vacuum step lies 0.26 ± 0.05 V from that of the stack with no layer, for an unknown cause. So the zero of these shifts is unsure by about that much, and those from the blank were mostly more negative than the measured ones.", "threshold_shift_of_all_cells_V": {"mean": -0.308, "standard_error": 0.074, "cells": 126, "mean_from_the_stack_with_no_layer": -0.041}, "r2SCAN": {"vacuum_step_hafnia_less_silica_eV": -0.648, "slab_gap_eV": 3.168, "highest_filled_state_shares": {"Si": 0.0, "O": 0.95, "Hf": 0.05, "Dy": 0.0, "Nb": 0.0}, "lowest_empty_state_shares": {"Si": 0.02, "O": 0.32, "Hf": 0.03, "Dy": 0.01, "Nb": 0.63}, "threshold_shift_V": -0.861, "largest_force_left_eV_per_angstrom": 0.1, "dopants": {"Dy": {"effective_coordination_number": 5.53, "oxygen_bond_angstrom": 2.275, "share_of_its_oxygens_on_Si": 0.41, "share_of_its_oxygens_on_Hf": 0.45}, "Nb": {"effective_coordination_number": 4.92, "oxygen_bond_angstrom": 1.93, "share_of_its_oxygens_on_Si": 0.32, "share_of_its_oxygens_on_Hf": 0.42}}, "Si_O_Si_bridges": 43, "oxygens_on_one_Si": 10, "O_O_bonds": 0}, "structure_from_the_learned_potentials": {"cell_angstrom": [10.5, 10.5, 30.0], "elements": "Si O O O O O O Si O Si O O Si O Si Si O O O O O O O Si O Si Si Si O Si O O Si O Si O O O Si Si O O O O O O Si Si O O O O O O Si Si O O O O O Si Si O O O O Si O Si O Si O Hf Hf O Hf Hf Hf O O Hf Hf O O Hf Hf O Hf O O O O O O O Hf O Hf Hf O O O Hf O O O O O O Hf O O Hf O O O Hf O O O Hf O O O Hf O Hf O O O O O O O Hf Hf O Hf Hf O O O O O O O O Dy O O O O Dy O O Dy O Nb O Nb Nb O O O Dy Nb O", "tags": "000101010101000101100110101010011100000101101001111000110010110010111110122221212221221211212122211112212211221111111222222112211121212112212111111111111111111111111111", "positions_angstrom": [[4.192, 7.309, 6.614], [10.113, 2.678, 7.29], [5.676, 0.878, 5.492], [4.419, 4.758, 12.603], [7.445, 2.252, 6.998], [3.576, 9.838, 12.317], [2.158, 2.069, 6.769], [3.795, 8.418, 11.599], [2.629, 6.923, 6.387], [1.202, 1.951, 12.941], [1.363, 6.406, 8.715], [2.743, 7.802, 10.54], [7.486, 5.762, 8.948], [6.693, 7.176, 8.835], [5.198, 10.013, 6.311], [8.158, 0.336, 10.083], [8.448, 8.192, 6.748], [7.704, 5.426, 10.517], [9.004, 6.801, 12.386], [10.499, 6.681, 6.347], [5.989, 3.708, 5.624], [3.681, 3.268, 10.532], [0.996, 5.871, 11.352], [3.377, 1.341, 7.564], [0.201, 8.025, 10.777], [1.363, 6.176, 7.087], [9.059, 0.398, 12.823], [5.959, 2.256, 6.374], [5.318, 1.576, 13.042], [1.162, 3.162, 7.45], [6.44, 9.789, 7.332], [8.222, 4.397, 12.975], [1.359, 7.006, 10.203], [9.135, 10.448, 11.299], [8.837, 1.728, 7.595], [5.156, 6.067, 6.255], [8.263, 9.516, 9.151], [6.666, 4.734, 7.994], [5.213, 7.354, 9.452], [0.956, 3.767, 15.295], [4.788, 8.552, 5.708], [4.303, 1.798, 20.622], [4.91, 5.736, 10.163], [4.737, 2.256, 7.474], [6.73, 0.786, 10.768], [1.644, 3.34, 9.006], [6.424, 5.077, 6.4], [6.474, 1.884, 11.959], [6.129, 3.336, 11.253], [2.658, 1.79, 13.617], [7.836, 6.223, 16.436], [8.926, 6.031, 8.265], [8.643, 1.626, 9.202], [3.774, 10.405, 6.98], [4.978, 6.167, 13.323], [7.852, 5.688, 12.144], [4.245, 7.67, 8.212], [7.83, 5.786, 5.9], [5.146, 8.407, 10.669], [1.404, 4.589, 6.764], [2.157, 4.821, 15.009], [0.069, 7.052, 12.139], [8.938, 6.659, 6.754], [8.978, 0.225, 6.982], [0.063, 0.818, 13.236], [2.813, 1.052, 9.062], [0.478, 3.17, 13.811], [2.412, 2.376, 10.042], [1.456, 2.05, 11.325], [4.808, 4.315, 11.031], [6.466, 6.39, 12.747], [8.029, 9.513, 7.54], [2.61, 7.532, 18.896], [9.62, 1.615, 24.081], [4.372, 9.448, 22.98], [0.873, 8.009, 24.505], [6.121, 1.613, 24.082], [4.411, 3.313, 19.101], [9.62, 6.864, 24.08], [4.21, 9.714, 20.713], [2.622, 8.331, 22.688], [7.87, 9.451, 22.983], [2.621, 6.861, 24.077], [2.711, 4.56, 18.918], [0.867, 5.568, 24.447], [0.871, 4.197, 22.979], [9.658, 5.84, 20.404], [7.866, 5.571, 24.454], [2.601, 0.647, 20.338], [1.886, 10.142, 18.548], [7.872, 2.763, 24.507], [0.862, 7.469, 13.463], [6.121, 3.083, 22.692], [6.175, 9.834, 19.027], [7.872, 8.012, 24.508], [4.37, 8.009, 24.506], [7.869, 4.201, 22.982], [4.491, 4.465, 20.807], [7.819, 8.624, 19.085], [6.094, 0.726, 20.427], [4.168, 9.473, 17.377], [2.621, 3.081, 22.686], [4.369, 2.76, 24.506], [4.504, 8.471, 19.092], [7.866, 0.322, 24.456], [9.609, 0.362, 22.496], [7.67, 1.219, 15.666], [4.184, 1.419, 15.626], [0.873, 2.759, 24.505], [2.616, 0.357, 22.495], [2.604, 5.931, 20.362], [7.921, 7.045, 20.516], [4.404, 6.97, 20.604], [2.979, 0.374, 16.94], [9.71, 4.753, 18.554], [0.798, 7.034, 20.586], [7.897, 9.737, 20.855], [0.871, 9.447, 22.979], [9.619, 8.336, 22.692], [6.116, 0.36, 22.496], [0.867, 0.318, 24.449], [4.371, 4.198, 22.979], [2.617, 5.607, 22.494], [9.596, 9.75, 18.947], [4.636, 3.988, 16.96], [6.121, 6.861, 24.081], [6.115, 5.61, 22.494], [6.157, 5.96, 20.383], [9.503, 2.073, 18.801], [0.915, 9.692, 20.862], [4.371, 0.318, 24.451], [7.862, 1.764, 20.687], [6.122, 8.334, 22.692], [6.125, 7.316, 18.737], [9.608, 5.611, 22.495], [7.865, 3.156, 19.148], [9.62, 0.688, 20.37], [9.62, 3.085, 22.692], [2.621, 1.612, 24.079], [0.789, 8.537, 19.197], [4.37, 5.567, 24.45], [2.76, 9.769, 15.088], [7.956, 4.469, 20.758], [0.787, 4.52, 20.796], [9.591, 7.256, 18.6], [7.71, 3.595, 17.015], [10.036, 4.482, 15.764], [1.36, 2.676, 16.406], [8.348, 3.191, 14.684], [4.591, 6.036, 14.885], [6.225, 4.685, 18.782], [3.946, 7.369, 12.867], [0.568, 6.946, 16.408], [4.065, 3.524, 14.805], [8.532, 9.781, 13.872], [7.958, 1.695, 12.841], [2.281, 7.104, 14.923], [6.3, 4.016, 14.947], [4.031, 0.235, 14.023], [0.946, 1.737, 20.461], [6.35, 4.783, 16.669], [7.345, 9.99, 15.389], [3.019, 1.853, 18.48], [6.131, 2.136, 18.889], [5.586, 9.755, 14.605], [0.968, 3.145, 18.739], [9.604, 6.013, 17.023], [7.752, 9.058, 16.895]]}, "structure_after_r2SCAN": {"cell_angstrom": [10.5, 10.5, 30.0], "elements": "Si O O O O O O Si O Si O O Si O Si Si O O O O O O O Si O Si Si Si O Si O O Si O Si O O O Si Si O O O O O O Si Si O O O O O O Si Si O O O O O Si Si O O O O Si O Si O Si O Hf Hf O Hf Hf Hf O O Hf Hf O O Hf Hf O Hf O O O O O O O Hf O Hf Hf O O O Hf O O O O O O Hf O O Hf O O O Hf O O O Hf O O O Hf O Hf O O O O O O O Hf Hf O Hf Hf O O O O O O O O Dy O O O O Dy O O Dy O Nb O Nb Nb O O O Dy Nb O", "tags": "000101010101000101100110101010011100000101101001111000110010110010111110122221212221221211212122211112212211221111111222222112211121212112212111111111111111111111111111", "positions_angstrom": [[4.192, 7.309, 6.614], [10.113, 2.678, 7.29], [5.676, 0.878, 5.492], [4.449, 4.872, 12.563], [7.445, 2.252, 6.998], [3.496, 9.896, 12.142], [2.158, 2.069, 6.769], [3.79, 8.448, 11.546], [2.629, 6.923, 6.387], [1.165, 2.138, 12.82], [1.363, 6.406, 8.715], [2.762, 7.775, 10.514], [7.486, 5.762, 8.948], [6.693, 7.176, 8.835], [5.198, 10.013, 6.311], [8.171, 0.34, 10.063], [8.448, 8.192, 6.748], [7.744, 5.418, 10.488], [8.911, 7.113, 12.193], [10.499, 6.681, 6.347], [5.989, 3.708, 5.624], [3.631, 3.302, 10.572], [0.868, 6.093, 11.372], [3.377, 1.341, 7.564], [0.205, 8.208, 10.521], [1.363, 6.176, 7.087], [9.025, 0.579, 12.76], [5.959, 2.256, 6.374], [5.24, 1.628, 12.803], [1.162, 3.162, 7.45], [6.44, 9.789, 7.332], [8.312, 4.663, 12.967], [1.342, 7.087, 10.151], [9.194, 10.554, 11.27], [8.837, 1.728, 7.595], [5.156, 6.067, 6.255], [8.263, 9.516, 9.151], [6.666, 4.734, 7.994], [5.213, 7.354, 9.452], [1.041, 4.192, 14.922], [4.788, 8.552, 5.708], [4.281, 2.106, 20.213], [4.884, 5.755, 10.108], [4.737, 2.256, 7.474], [6.721, 0.783, 10.69], [1.644, 3.34, 9.006], [6.424, 5.077, 6.4], [6.452, 1.949, 11.806], [6.12, 3.404, 11.13], [2.629, 1.915, 13.439], [7.768, 6.494, 15.992], [8.926, 6.031, 8.265], [8.643, 1.626, 9.202], [3.774, 10.405, 6.98], [5.057, 6.285, 13.248], [7.884, 5.868, 12.058], [4.245, 7.67, 8.212], [7.83, 5.786, 5.9], [5.158, 8.419, 10.655], [1.404, 4.589, 6.764], [2.2, 5.295, 14.659], [-0.036, 7.392, 11.963], [8.938, 6.659, 6.754], [8.978, 0.225, 6.982], [-0.063, 1.148, 13.295], [2.813, 1.052, 9.062], [0.611, 3.539, 13.46], [2.407, 2.369, 10.024], [1.367, 2.014, 11.213], [4.783, 4.364, 10.994], [6.459, 6.546, 12.535], [8.029, 9.513, 7.54], [2.572, 7.851, 18.464], [9.602, 1.946, 23.649], [4.355, 9.78, 22.548], [0.856, 8.341, 24.072], [6.103, 1.945, 23.649], [4.382, 3.607, 18.712], [9.602, 7.196, 23.648], [4.176, 10.032, 20.3], [2.604, 8.663, 22.255], [7.852, 9.783, 22.551], [2.604, 7.193, 23.645], [2.705, 4.897, 18.504], [0.85, 5.9, 24.014], [0.854, 4.529, 22.546], [9.615, 6.151, 19.996], [7.848, 5.902, 24.021], [2.562, 0.959, 19.936], [1.761, 10.462, 18.135], [7.854, 3.095, 24.075], [0.731, 8.008, 13.218], [6.104, 3.415, 22.26], [6.159, 10.131, 18.625], [7.855, 8.344, 24.075], [4.353, 8.341, 24.074], [7.852, 4.532, 22.549], [4.497, 4.779, 20.385], [7.79, 8.899, 18.748], [6.083, 1.052, 19.998], [4.103, 9.828, 17.061], [2.604, 3.413, 22.254], [4.351, 3.092, 24.073], [4.489, 8.777, 18.715], [7.849, 0.653, 24.024], [9.592, 0.694, 22.064], [7.576, 1.369, 15.498], [4.236, 1.547, 15.347], [0.856, 3.091, 24.073], [2.599, 0.689, 22.063], [2.569, 6.266, 19.938], [7.878, 7.352, 20.164], [4.367, 7.279, 20.198], [2.872, 0.681, 16.61], [9.653, 5.046, 18.182], [0.764, 7.349, 20.182], [7.878, 10.077, 20.448], [0.854, 9.779, 22.547], [9.602, 8.667, 22.26], [6.099, 0.692, 22.063], [0.85, 0.65, 24.016], [4.353, 4.53, 22.546], [2.6, 5.938, 22.062], [9.553, 10.034, 18.54], [4.554, 4.191, 16.62], [6.104, 7.193, 23.648], [6.098, 5.942, 22.062], [6.121, 6.25, 19.955], [9.501, 2.372, 18.346], [0.894, 10.006, 20.436], [4.354, 0.65, 24.019], [7.856, 2.085, 20.234], [6.104, 8.666, 22.26], [6.099, 7.613, 18.35], [9.591, 5.942, 22.062], [7.856, 3.473, 18.695], [9.6, 1.004, 19.932], [9.603, 3.417, 22.26], [2.604, 1.944, 23.646], [0.733, 8.824, 18.788], [4.353, 5.899, 24.018], [2.636, 9.966, 14.845], [7.911, 4.783, 20.318], [0.772, 4.833, 20.352], [9.518, 7.52, 18.238], [7.743, 3.973, 16.62], [10.106, 4.761, 15.477], [1.602, 3.073, 15.948], [8.356, 3.322, 14.575], [5.007, 6.196, 14.852], [6.181, 5.002, 18.309], [3.945, 7.456, 12.873], [0.403, 7.327, 16.051], [3.958, 3.6, 14.589], [8.486, 9.922, 13.741], [7.902, 1.847, 12.696], [2.091, 7.59, 14.699], [6.22, 3.955, 14.664], [4.02, 0.344, 13.788], [0.918, 2.066, 20.057], [6.211, 5.059, 16.218], [7.244, 10.154, 15.185], [2.946, 2.166, 18.12], [6.108, 2.454, 18.464], [5.506, 9.807, 14.351], [0.95, 3.496, 18.381], [9.484, 6.298, 16.645], [7.748, 9.187, 16.604]]}, "notes_on_the_results": {"known_limit": "Where our DFT code holds a lanthanide's 4f shell in the core, it uses pslibrary's PAW files with an added f projector. That projector was set by agreement with VASP, so a repeat in VASP isn't wholly independent. "}, "run_times": ["melt and quench of 2 cells with the learned potential PET-MAD, 64 runs (168 atoms): 1,987 to 5,715 s each on 4 vCPUs (AMD EPYC, Intel Xeon).", "r²SCAN relaxation in our DFT code, 127 runs (168 atoms): 121 to 622 s each on 16 vCPUs (AMD EPYC, Intel Xeon).", "HSE06 single point in our DFT code, 4 runs (168 atoms): 424 to 1,151 s each on 16 vCPUs (AMD EPYC, Intel Xeon)."]}